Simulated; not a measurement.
{"material": "amorphous Al₀.₈Sc₀.₂O₁.₅ on monolayer WSe₂", "family": "amorphous insulators on monolayer channels", "design": {"channel": "WSe2", "host": "Al", "guest": "Sc", "share": 0.2, "nitrogen": 0}, "what": "one periodic stack of amorphous Al₀.₈Sc₀.₂O₁.₅ and monolayer WSe₂, with two interfaces", "formula": "Al45Sc11W12H8O88Se24", "method": "A stack is periodic, with one perfect trigonal prismatic sheet of 12 formula units between the two faces of a film of the insulator. The film was melted and quenched alone by the learned potential PET-MAD, with every mass set to 25 u, and four hydrogens on each face, which extra anions balance (two H₂O in an oxide). Restraints kept it within 21 Å, the anions apart, and each hydrogen on an anion near its face. That potential, with D3's dispersion, laid the sheet on the film and set the stack's height. Then r²SCAN+rVV10 relaxed its atoms for up to about eight steps at Γ, and r²SCAN at one other k-point lined up the sheet and the film's middle by the potentials at their atoms. The insulator's edges are medians over 6 cells of the glass alone, which PET-MAD quenched and r²SCAN relaxed. They are from PBE0 with 1/ε∞ of exact exchange, in one snapshot of PET-MAD's zero-point and 300 K vibrations. The sheet is cut from the 2H crystal, as r²SCAN+rVV10 relaxes that. Its edges are the free sheet's in HSE06, each moved as spin–orbit coupling moves r²SCAN's. The code is our DFT code, but for the crystal, the spin–orbit shifts and the glass's ε∞, which are VASP's.", "check_against_measurements": {"summary": "This method failed its check, against 20 barriers for holes by photoemission on MoS₂ and WS₂ of one or more layers. A change of insulator was 1.31 eV off (root mean square), where 0.5 was allowed and predicting no change gives 1.28. The values were 1.0 eV off, and the worst, one each of TiO₂ and ZnO, 2.5 eV. Three changes of channel on silica were 0.95 eV off, against 0.57. Six conduction edges by internal photoemission were from 0.4 eV too low to 1.4 eV too high. These figures are from before hydrogen was tethered to the anions in the melt. The channel's gap, which the barrier for electrons subtracts, is unchecked, as are the density, the permittivity and the bonds.", "properties": {}}, "caveats": ["The barriers rest on the dipoles of the film's faces, which the potential and the assumed amount of hydrogen set, and the standard errors leave that out. The potential feels no long-range field, and nothing keeps a film unpolarised. So a stack's barriers are for the film's middle, between faces whose own can differ by 2 eV. An insulator that is grown on a sheet may meet it quite differently, and its screening of the sheet's gap isn't included.", "A stack has a gap if r²SCAN gives it over 0.3 eV at its one k-point. The others are averaged in, and the mean is unsound if they are the majority.", "By our own rule, a cell is partly crystallised if its cations' strongest Bragg peak is over half a perfect crystal's. Glassy ones have 0.15 to 0.4 of it, and some lie between.", "The hybrid's gaps of these glasses can miss those of real films by about 2 eV either way. Silica's is 9.9 eV against a measured 8.9 (Afanas'ev and Stesmans, 2000).", "The quick quench leaves defects in some films, such as molecules of water, or silicon with under four anions."], "this_stack": {"electron_barrier_ev": 1.453, "hole_barrier_ev": 3.767, "r2scan_gap_at_one_k_point_ev": 2.216}, "mean_of_all_stacks": {"electron_barrier_ev": 1.637, "hole_barrier_ev": 3.582, "percent_with_a_gap": 100.0}, "partly_crystallised": false, "strongest_bragg_peak_of_the_cations": 0.194, "closest_pair_across_without_hydrogen": {"atoms": "Se–O", "angstrom": 2.77}, "hydrogens_on_no_anion": 0, "oxygens_with_two_or_more_hydrogens": 0, "quench_ps": 14.4, "structure_from_learned_potential": {"lattice_angstrom": [[11.424, 0.0, 0.0], [-5.712, 9.894, 0.0], [0.0, 0.0, 23.579]], "sites_fractional": [["W", 0.1657, 0.6903, 0.0749], ["Se", 0.8327, 0.3552, 0.0027], ["Se", 0.8322, 0.3542, 0.1443], ["W", 0.3323, 0.0205, 0.0739], ["Se", 0.9994, 0.6879, 0.0036], ["Se", 0.9974, 0.6874, 0.1453], ["W", 0.166, 0.1872, 0.073], ["Se", 0.8334, 0.8538, 0.0032], ["Se", 0.8324, 0.8546, 0.1444], ["W", 0.3318, 0.5202, 0.0736], ["Se", 0.9997, 0.188, 0.0028], ["Se", 0.0, 0.1884, 0.1437], ["W", 0.4995, 0.8554, 0.0742], ["Se", 0.1663, 0.5246, 0.0048], ["Se", 0.1641, 0.5209, 0.1432], ["W", 0.4995, 0.3542, 0.073], ["Se", 0.166, 0.0199, 0.003], ["Se", 0.1659, 0.0219, 0.1443], ["W", 0.6669, 0.6875, 0.0739], ["Se", 0.3325, 0.3546, 0.0025], ["Se", 0.3325, 0.3532, 0.1429], ["W", 0.8334, 0.0211, 0.0732], ["Se", 0.499, 0.6874, 0.0041], ["Se", 0.4988, 0.6867, 0.144], ["W", 0.6664, 0.188, 0.0733], ["Se", 0.3325, 0.8541, 0.0034], ["Se", 0.334, 0.8561, 0.1454], ["W", 0.832, 0.5211, 0.0739], ["Se", 0.4987, 0.1864, 0.0033], ["Se", 0.4998, 0.1881, 0.1441], ["W", 0.9994, 0.8542, 0.0741], ["Se", 0.6664, 0.5214, 0.0029], ["Se", 0.6649, 0.5205, 0.1444], ["W", 0.9982, 0.3542, 0.0734], ["Se", 0.6661, 0.0209, 0.0031], ["Se", 0.668, 0.0219, 0.1434], ["Al", 0.6655, 0.264, 0.5416], ["O", 0.3585, 0.141, 0.6431], ["O", 0.2178, 0.6873, 0.3994], ["O", 0.8818, 0.1067, 0.5784], ["Al", 0.0623, 0.1825, 0.5741], ["O", 0.4148, 0.6015, 0.3762], ["Al", 0.7751, 0.8403, 0.3221], ["Al", 0.233, 0.6941, 0.7944], ["Al", 0.3054, 0.949, 0.4877], ["O", 0.473, 0.2847, 0.4196], ["Sc", 0.74, 0.9243, 0.7081], ["Al", 0.8259, 0.1858, 0.4386], ["Al", 0.244, 0.8194, 0.6748], ["Al", 0.6345, 0.9313, 0.8254], ["Al", 0.2092, 0.1899, 0.7891], ["O", 0.7962, 0.8279, 0.5147], ["O", 0.3712, 0.3671, 0.6087], ["O", 0.5506, 0.3748, 0.7681], ["O", 0.0884, 0.2535, 0.2896], ["Al", 0.8262, 0.9103, 0.4474], ["O", 0.2314, 0.4963, 0.4713], ["Al", 0.3515, 0.1248, 0.7197], ["O", 0.582, 0.7858, 0.78], ["O", 0.9607, 0.2825, 0.4893], ["O", 0.5706, 0.5904, 0.7013], ["Sc", 0.8405, 0.5077, 0.6381], ["O", 0.581, 0.1764, 0.6008], ["Al", 0.6372, 0.4861, 0.7135], ["Al", 0.5687, 0.9287, 0.4813], ["O", 0.0562, 0.3423, 0.7878], ["O", 0.7615, 0.3941, 0.3905], ["Sc", 0.8638, 0.2029, 0.6519], ["O", 0.1371, 0.3931, 0.9004], ["O", 0.9539, 0.4134, 0.6841], ["O", 0.7291, 0.5489, 0.4787], ["O", 0.9602, 0.6827, 0.4011], ["Al", 0.4653, 0.9247, 0.2996], ["Al", 0.7561, 0.1101, 0.3111], ["O", 0.5192, 0.1443, 0.723], ["O", 0.4893, 0.521, 0.4693], ["O", 0.2872, 0.8427, 0.8329], ["O", 0.3111, 0.7469, 0.7271], ["O", 0.2656, 0.492, 0.6854], ["O", 0.6763, 0.0453, 0.6687], ["Sc", 0.4473, 0.5934, 0.294], ["O", 0.8108, 0.4365, 0.8031], ["Al", 0.2216, 0.0266, 0.5989], ["Al", 0.4788, 0.3877, 0.8332], ["Al", 0.4708, 0.817, 0.605], ["O", 0.8385, 0.0173, 0.3199], ["O", 0.2357, 0.1046, 0.3442], ["Sc", 0.9, 0.6385, 0.792], ["O", 0.7973, 0.9963, 0.7987], ["O", 0.3007, 0.3402, 0.827], ["O", 0.5306, 0.7671, 0.662], ["Al", 0.1212, 0.3151, 0.4546], ["O", 0.4134, 0.0058, 0.3466], ["Al", 0.7844, 0.3983, 0.3156], ["Al", 0.1188, 0.479, 0.649], ["O", 0.1564, 0.6571, 0.6389], ["O", 0.9841, 0.0259, 0.4286], ["O", 0.8523, 0.2894, 0.2956], ["O", 0.2522, 0.9418, 0.7246], ["Sc", 0.5747, 0.179, 0.4], ["Sc", 0.9549, 0.8551, 0.6427], ["O", 0.6335, 0.4075, 0.6485], ["O", 0.296, 0.4748, 0.2437], ["Al", 0.2017, 0.6616, 0.5656], ["Al", 0.962, 0.7193, 0.3262], ["O", 0.8942, 0.876, 0.7193], ["Al", 0.5374, 0.0715, 0.6593], ["O", 0.8088, 0.2303, 0.7704], ["Sc", 0.6399, 0.2454, 0.7939], ["Al", 0.9418, 0.4114, 0.7677], ["O", 0.5976, 0.9108, 0.5551], ["O", 0.4837, 0.76, 0.4567], ["O", 0.5619, 0.0328, 0.8308], ["Al", 0.2036, 0.6813, 0.3233], ["O", 0.4008, 0.9101, 0.6336], ["O", 0.1355, 0.8659, 0.6313], ["Sc", 0.3532, 0.4822, 0.5383], ["O", 0.4713, 0.0019, 0.465], ["O", 0.5414, 0.5473, 0.8582], ["Al", 0.4852, 0.2921, 0.607], ["O", 0.0967, 0.4845, 0.5704], ["Al", 0.7651, 0.9382, 0.5622], ["Al", 0.2414, 0.9569, 0.3572], ["O", 0.197, 0.901, 0.4281], ["Al", 0.637, 0.7063, 0.8354], ["O", 0.3018, 0.5891, 0.8088], ["Al", 0.2553, 0.337, 0.6646], ["O", 0.6057, 0.2784, 0.3085], ["Sc", 0.4141, 0.6486, 0.731], ["O", 0.5365, 0.2832, 0.8653], ["O", 0.2103, 0.2825, 0.4015], ["Al", 0.2028, 0.4235, 0.8329], ["O", 0.5847, 0.6077, 0.5707], ["O", 0.614, 0.0279, 0.2689], ["O", 0.442, 0.4031, 0.3211], ["O", 0.1455, 0.8008, 0.3162], ["O", 0.0385, 0.0937, 0.8026], ["O", 0.5522, 0.3315, 0.5354], ["O", 0.1069, 0.5146, 0.3097], ["O", 0.2104, 0.7694, 0.5107], ["Al", 0.2201, 0.9292, 0.7987], ["O", 0.0754, 0.0445, 0.601], ["O", 0.0943, 0.297, 0.6327], ["O", 0.7476, 0.0074, 0.4678], ["O", 0.7021, 0.1165, 0.3806], ["O", 0.3024, 0.1086, 0.7987], ["O", 0.8012, 0.7481, 0.8206], ["O", 0.6353, 0.8324, 0.8842], ["O", 0.8198, 0.5878, 0.713], ["O", 0.3672, 0.7525, 0.2935], ["O", 0.3584, 0.6666, 0.5694], ["O", 0.7066, 0.2291, 0.4755], ["Al", 0.1079, 0.7174, 0.4438], ["O", 0.2605, 0.2306, 0.7176], ["Al", 0.5528, 0.4101, 0.4718], ["O", 0.8545, 0.6666, 0.5935], ["O", 0.0573, 0.5943, 0.7825], ["Al", 0.8458, 0.5314, 0.4345], ["Sc", 0.0471, 0.1025, 0.3543], ["Al", 0.9315, 0.9105, 0.7929], ["Al", 0.5525, 0.6651, 0.4234], ["Al", 0.0193, 0.3454, 0.322], ["Al", 0.9625, 0.4176, 0.5231], ["O", 0.979, 0.2626, 0.3898], ["O", 0.9334, 0.8535, 0.3196], ["Al", 0.6116, 0.6794, 0.6372], ["Al", 0.7438, 0.6578, 0.5387], ["O", 0.8636, 0.5641, 0.2942], ["O", 0.2961, 0.0541, 0.5347], ["Al", 0.343, 0.2729, 0.3721], ["O", 0.7162, 0.7814, 0.3991], ["O", 0.7642, 0.8453, 0.6255], ["O", 0.6345, 0.7279, 0.2847], ["O", 0.8274, 0.3786, 0.571], ["Al", 0.9273, 0.1642, 0.7772], ["O", 0.9145, 0.1125, 0.705], ["O", 0.9812, 0.5483, 0.4776], ["O", 0.1812, 0.282, 0.5222], ["Al", 0.3207, 0.6326, 0.4274], ["O", 0.0462, 0.8488, 0.8064], ["H", 0.5083, 0.3825, 0.3053], ["H", 0.1736, 0.3167, 0.2701], ["H", 0.577, 0.2129, 0.2782], ["H", 0.2312, 0.5046, 0.2391], ["H", 0.5808, 0.8017, 0.9183], ["H", 0.4618, 0.9745, 0.8342], ["H", 0.52, 0.2486, 0.9036], ["H", 0.0492, 0.383, 0.9052]]}, "structure_after_r2scan": {"lattice_angstrom": [[11.424, 0.0, 0.0], [-5.712, 9.894, 0.0], [0.0, 0.0, 23.579]], "sites_fractional": [["W", 0.2253, 0.7624, 0.08], ["Se", 0.8925, 0.4283, 0.0081], ["Se", 0.8922, 0.4282, 0.1503], ["W", 0.3909, 0.0937, 0.0803], ["Se", 0.059, 0.7623, 0.0091], ["Se", 0.0573, 0.7603, 0.151], ["W", 0.2266, 0.2616, 0.08], ["Se", 0.8917, 0.9273, 0.0093], ["Se", 0.8918, 0.9277, 0.1518], ["W", 0.3899, 0.5925, 0.0801], ["Se", 0.058, 0.2589, 0.0098], ["Se", 0.0592, 0.2623, 0.1502], ["W", 0.5588, 0.93, 0.0811], ["Se", 0.2258, 0.5967, 0.0091], ["Se", 0.2241, 0.5954, 0.1501], ["W", 0.56, 0.4292, 0.0784], ["Se", 0.2249, 0.0941, 0.0092], ["Se", 0.2251, 0.095, 0.1514], ["W", 0.7265, 0.7608, 0.0807], ["Se", 0.3911, 0.4277, 0.008], ["Se", 0.3958, 0.428, 0.1498], ["W", 0.8916, 0.0935, 0.0802], ["Se", 0.5582, 0.7616, 0.0119], ["Se", 0.5575, 0.7604, 0.1511], ["W", 0.727, 0.2613, 0.0792], ["Se", 0.3925, 0.9285, 0.0094], ["Se", 0.3912, 0.9283, 0.1519], ["W", 0.8915, 0.5944, 0.0794], ["Se", 0.5581, 0.2597, 0.0092], ["Se", 0.5601, 0.2625, 0.1497], ["W", 0.0583, 0.9281, 0.0804], ["Se", 0.7264, 0.5964, 0.0081], ["Se", 0.7253, 0.5934, 0.1509], ["W", 0.0588, 0.4285, 0.0793], ["Se", 0.7255, 0.0933, 0.0089], ["Se", 0.7274, 0.0969, 0.1508], ["Al", 0.6507, 0.2456, 0.5399], ["O", 0.3437, 0.1251, 0.6413], ["O", 0.1998, 0.6643, 0.397], ["O", 0.8673, 0.0885, 0.5772], ["Al", 0.0474, 0.1646, 0.572], ["O", 0.3989, 0.5809, 0.3743], ["Al", 0.7586, 0.819, 0.3214], ["Al", 0.2217, 0.6781, 0.7926], ["Al", 0.2902, 0.9299, 0.4855], ["O", 0.4575, 0.2658, 0.4176], ["Sc", 0.7292, 0.9096, 0.707], ["Al", 0.8105, 0.1668, 0.4374], ["Al", 0.2317, 0.8036, 0.673], ["Al", 0.6202, 0.9159, 0.8231], ["Al", 0.1957, 0.1742, 0.7879], ["O", 0.7844, 0.811, 0.5137], ["O", 0.3579, 0.3506, 0.6066], ["O", 0.5337, 0.3541, 0.7653], ["O", 0.0689, 0.2302, 0.2895], ["Al", 0.8129, 0.8922, 0.4462], ["O", 0.2169, 0.4776, 0.4695], ["Al", 0.3389, 0.1097, 0.718], ["O", 0.5725, 0.7723, 0.7767], ["O", 0.9461, 0.2629, 0.4884], ["O", 0.5575, 0.5737, 0.6997], ["Sc", 0.8278, 0.4912, 0.6367], ["O", 0.5656, 0.1596, 0.5992], ["Al", 0.6233, 0.4686, 0.7119], ["Al", 0.5544, 0.9101, 0.4791], ["O", 0.0413, 0.3261, 0.7911], ["O", 0.7454, 0.3744, 0.3887], ["Sc", 0.8516, 0.1877, 0.6507], ["O", 0.1489, 0.42, 0.9027], ["O", 0.9414, 0.3971, 0.6831], ["O", 0.7155, 0.531, 0.4768], ["O", 0.9456, 0.6634, 0.3992], ["Al", 0.4469, 0.9017, 0.2958], ["Al", 0.7388, 0.0876, 0.3099], ["O", 0.5063, 0.1272, 0.7208], ["O", 0.475, 0.5026, 0.4673], ["O", 0.2755, 0.827, 0.8306], ["O", 0.2987, 0.7319, 0.7249], ["O", 0.2523, 0.4756, 0.6829], ["O", 0.6643, 0.0292, 0.6667], ["Sc", 0.4272, 0.5697, 0.2918], ["O", 0.7979, 0.4212, 0.8028], ["Al", 0.2081, 0.01, 0.5967], ["Al", 0.4643, 0.3688, 0.831], ["Al", 0.4561, 0.7987, 0.6026], ["O", 0.8217, 0.9957, 0.3205], ["O", 0.2198, 0.0839, 0.3427], ["Sc", 0.8871, 0.6225, 0.7917], ["O", 0.7835, 0.9833, 0.7971], ["O", 0.2851, 0.3225, 0.8272], ["O", 0.5167, 0.7497, 0.6593], ["Al", 0.1061, 0.2959, 0.4527], ["O", 0.3973, 0.9845, 0.3433], ["Al", 0.7669, 0.3775, 0.3137], ["Al", 0.1055, 0.4629, 0.6475], ["O", 0.1433, 0.6405, 0.6372], ["O", 0.9714, 0.0087, 0.4284], ["O", 0.8335, 0.2668, 0.2946], ["O", 0.2393, 0.9263, 0.7225], ["Sc", 0.5571, 0.1571, 0.3977], ["Sc", 0.9421, 0.8387, 0.6409], ["O", 0.6201, 0.3906, 0.6467], ["O", 0.2652, 0.4548, 0.2439], ["Al", 0.1863, 0.643, 0.5638], ["Al", 0.9456, 0.6994, 0.3242], ["O", 0.8822, 0.86, 0.7178], ["Al", 0.525, 0.0542, 0.6573], ["O", 0.796, 0.2159, 0.7676], ["Sc", 0.6267, 0.2288, 0.7921], ["Al", 0.9292, 0.3959, 0.7678], ["O", 0.5833, 0.892, 0.5529], ["O", 0.4687, 0.7415, 0.4541], ["O", 0.5506, 0.0201, 0.8288], ["Al", 0.1853, 0.6598, 0.3212], ["O", 0.3883, 0.8935, 0.6316], ["O", 0.1226, 0.8492, 0.6293], ["Sc", 0.3378, 0.4636, 0.5361], ["O", 0.4562, 0.9826, 0.4627], ["O", 0.5303, 0.5302, 0.8531], ["Al", 0.4718, 0.275, 0.605], ["O", 0.0812, 0.4663, 0.5691], ["Al", 0.7513, 0.9206, 0.5607], ["Al", 0.2257, 0.9363, 0.3545], ["O", 0.1832, 0.8809, 0.4255], ["Al", 0.624, 0.6908, 0.8329], ["O", 0.2917, 0.573, 0.8044], ["Al", 0.2417, 0.3203, 0.6624], ["O", 0.5882, 0.2581, 0.3074], ["Sc", 0.4019, 0.6324, 0.7285], ["O", 0.5231, 0.2657, 0.8632], ["O", 0.1944, 0.2635, 0.3994], ["Al", 0.1936, 0.4129, 0.8339], ["O", 0.5732, 0.5912, 0.5692], ["O", 0.5988, 0.001, 0.2674], ["O", 0.4221, 0.3801, 0.3181], ["O", 0.1288, 0.7802, 0.314], ["O", 0.025, 0.0768, 0.8011], ["O", 0.5385, 0.3143, 0.5333], ["O", 0.0862, 0.4926, 0.3079], ["O", 0.195, 0.7504, 0.5086], ["Al", 0.2088, 0.9141, 0.7968], ["O", 0.0618, 0.0276, 0.5992], ["O", 0.0809, 0.28, 0.6305], ["O", 0.7334, 0.9887, 0.4662], ["O", 0.6859, 0.0966, 0.3794], ["O", 0.2901, 0.0935, 0.7967], ["O", 0.7898, 0.7345, 0.8194], ["O", 0.6108, 0.8106, 0.8801], ["O", 0.8059, 0.5692, 0.712], ["O", 0.3488, 0.7294, 0.2921], ["O", 0.3432, 0.6479, 0.5673], ["O", 0.6921, 0.2108, 0.4739], ["Al", 0.0929, 0.6977, 0.4417], ["O", 0.2471, 0.2155, 0.7163], ["Al", 0.5388, 0.392, 0.4695], ["O", 0.8421, 0.6492, 0.5918], ["O", 0.045, 0.5785, 0.7808], ["Al", 0.8311, 0.5119, 0.4324], ["Sc", 0.0305, 0.0799, 0.3529], ["Al", 0.9209, 0.8944, 0.7913], ["Al", 0.5374, 0.646, 0.421], ["Al", 0.0, 0.3232, 0.321], ["Al", 0.9472, 0.3979, 0.5217], ["O", 0.9618, 0.2438, 0.389], ["O", 0.9183, 0.8346, 0.3191], ["Al", 0.599, 0.6626, 0.6356], ["Al", 0.731, 0.6402, 0.5368], ["O", 0.8455, 0.5439, 0.293], ["O", 0.2812, 0.0355, 0.5324], ["Al", 0.3263, 0.2524, 0.3704], ["O", 0.7023, 0.7622, 0.3984], ["O", 0.7515, 0.8289, 0.6242], ["O", 0.6164, 0.7022, 0.2862], ["O", 0.8127, 0.3596, 0.57], ["Al", 0.9144, 0.1494, 0.7764], ["O", 0.9035, 0.0982, 0.704], ["O", 0.9662, 0.5284, 0.4758], ["O", 0.167, 0.2639, 0.5202], ["Al", 0.3056, 0.6135, 0.4253], ["O", 0.0348, 0.8324, 0.8045], ["H", 0.4916, 0.3628, 0.3035], ["H", 0.1528, 0.2926, 0.269], ["H", 0.5564, 0.1967, 0.2756], ["H", 0.1962, 0.4784, 0.2521], ["H", 0.5937, 0.8029, 0.9209], ["H", 0.4512, 0.9633, 0.8342], ["H", 0.5252, 0.2496, 0.9032], ["H", 0.0582, 0.3963, 0.9124]]}, "definitions": "The barrier for holes is the channel's valence edge less the insulator's, and that for electrons is the insulator's conduction edge less the channel's. By our own rule, the glass's valence edge passes over one filled level for every 20 anions, which in oxides usually puts it 0.2 to 0.7 eV under the highest, and with nitrogen can put it further. Its conduction edge passes over up to as many empty levels that are spread over fewer than ten atoms.", "run_times": ["r²SCAN and HSE06 on the channel in our DFT code, 2 runs (3 to 12 atoms): 24 to 45 s each on 16 vCPUs (AMD EPYC, Intel Xeon).", "melt, quench and vibrations of the glass with PET-MAD, 6 runs (125 atoms): 2,991 to 3,122 s each on 4 vCPUs (AMD EPYC).", "r²SCAN relaxation of the glass in our DFT code, 6 runs (125 atoms): 108 to 453 s each on 16 vCPUs (AMD EPYC, Intel Xeon).", "levels of the glass in our DFT code, once with HSE06 and twice with dielectric-dependent PBE0, 6 runs (125 atoms): 178 to 411 s each on 16 vCPUs (AMD EPYC, Intel Xeon).", "melt and quench of the film with PET-MAD, 16 runs (152 atoms): 2,308 to 3,425 s each on 4 vCPUs (AMD EPYC).", "relaxation of the sheet on the film with PET-MAD and D3, 16 runs (188 atoms): 581 to 938 s each on 4 vCPUs (AMD EPYC).", "r²SCAN+rVV10 relaxation of the stack in our DFT code, 16 runs (188 atoms): 78 to 265 s each on 16 vCPUs (AMD EPYC, Intel Xeon)."]}